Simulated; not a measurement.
{"formula": "Mn2Pd3Pt3", "space_group": "Pmmm", "property": "electric field gradients and quadrupole couplings", "method": {"name": "r²SCAN", "program": "our DFT code", "known_error": "These runs use our DFT code's usual PAW data, as the ground state did."}, "notes": ["The gradients are for atoms at rest. Vzz is the tensor's principal value of largest size. A coupling is the size of eQVzz/h, for the isotope's tabulated quadrupole moment Q (Stone, IAEA, INDC(NDS)-0833, 2021). A site's number counts its element's sites in the structure's order.", "Spin–orbit coupling is left out, which can move the gradients at and beside Pt. In our tests it moved some heavy elements' by next to nothing, and Bi's in Bi₂Se₃ by over half.", "The gradients are those of the magnetic state, whose order, uneven filling of the orbitals or slight distortion can give a site a gradient or an asymmetry that the structure's symmetry forbids. Where it makes a site's atoms differ, the largest is given. An NQR line leaves out the hyperfine field of that order, which would split it.", "The remaining notes are on the crystal's structure and ground state.", "r²SCAN can give a metal moments that are too large, or that the real one lacks, and can choose the wrong order."], "caution": "Some of these results are doubtful; see the notes after them.", "values": {"sites": {"Mn": {"Vzz_1e21_V_per_m2": -0.75, "asymmetry": 0.74, "isotope": "55Mn", "quadrupole_coupling_size_MHz": 6.01, "highest_NQR_line_MHz": 1.66}, "Pd1": {"Vzz_1e21_V_per_m2": -2.25, "asymmetry": 0.48, "isotope": "105Pd", "quadrupole_coupling_size_MHz": 36.0, "highest_NQR_line_MHz": 10.4}, "Pd2": {"Vzz_1e21_V_per_m2": -1.81, "asymmetry": 0.35, "isotope": "105Pd", "quadrupole_coupling_size_MHz": 28.9, "highest_NQR_line_MHz": 8.47}, "Pt1": {"Vzz_1e21_V_per_m2": -3.95, "asymmetry": 0.43, "Vzz_axis": "along b"}, "Pt2": {"Vzz_1e21_V_per_m2": -5.05, "asymmetry": 0.52, "Vzz_axis": "along b"}, "Pt3": {"Vzz_1e21_V_per_m2": -4.87, "asymmetry": 0.07, "Vzz_axis": "along a"}}}, "structure": {"cell": {"a": 3.906, "b": 3.903, "c": 7.811}, "sites": [["Mn", "2q", 0, 0, 0.2495], ["Pd", "1e", 0, 0.5, 0], ["Pd", "2t", 0.5, 0.5, 0.2494], ["Pt", "1b", 0.5, 0, 0], ["Pt", "1d", 0.5, 0, 0.5], ["Pt", "1g", 0, 0.5, 0.5]], "relaxed_in": "r²SCAN", "starting_structure": "a calculated one from the Alexandria database"}, "ground_state": {"method": "r²SCAN", "program": "our DFT code", "energy_above_hull_meV_per_atom": 0, "magnetic_order": "antiferromagnetic"}, "notes_on_the_results": {"notes": ["At Pt2, a coarser mesh of k-points changes the gradient by 7%.", "At Pt3, a coarser mesh of k-points changes the gradient by 7%.", "By Löwdin's projections in our DFT code, Pt1's d orbitals hold 9.11 electrons, and dxy + dx²−y² − (dxz + dyz)/2 − dz² is +0.06, with z along the axis of Vzz; Pt2's d orbitals hold 9.06 electrons, and dxy + dx²−y² − (dxz + dyz)/2 − dz² is +0.06, with z along the axis of Vzz; Pt3's d orbitals hold 9.07 electrons, and dxy + dx²−y² − (dxz + dyz)/2 − dz² is +0.06, with z along the axis of Vzz. These counts move charge from anions to cations, so they compare only between sites with like neighbours, and to about 0.03 electron. A positive imbalance makes Vzz more positive, but uneven p orbitals, which aren't counted, often outweigh it.", "The gradient at Pd1, Pd2, Pt1, Pt2 and Pt3 is what is left of large parts that cancel. In our repeats of gradients over 0.3 × 10²¹ V/m² that passed our other checks, our DFT code's and VASP's sizes differed by over a quarter at 3 of 36 sites of Pd.", "At Mn, Pd1 and Pd2, a coarser mesh of k-points may change the gradient by up to a quarter, or by 0.04 × 10²¹ V/m² where it is small.", "We haven't compared a gradient at Pt1, Pt2 and Pt3 with measurement, so the known error doesn't cover it."]}, "run_times": {"this_property": ["Our DFT code, r²SCAN single point with electric field gradients (16 atoms, 792 k-points, spin-polarised): 67 s on 16 vCPUs (Intel Xeon).", "Our DFT code, r²SCAN single point with electric field gradients on a coarser k-mesh as a check (16 atoms, 392 k-points, spin-polarised): 1.9 min on 16 vCPUs (Intel Xeon).", "Our DFT code, r²SCAN single point (16 atoms, 448 k-points, spin-polarised): 61 s on 16 vCPUs (AMD EPYC).", "Together these used 65 vCPU-minutes."]}}